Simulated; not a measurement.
{"material": "amorphous Al₅₆Ca₂₅Ge₁₉ oxide", "family": "silicate glasses and oxynitrides", "design": {"base": "Al", "second": "Ge", "second_percent": 19, "third": "Ca", "third_percent": 25, "fourth": null, "fourth_percent": 0, "nitrogen": 0}, "nominal_atomic_percent": {"Al": 22.67, "Ca": 10.12, "Ge": 7.69, "O": 59.51}, "method": "One cell of this glass, which learned potentials quenched from the melt and DFT then relaxed. One cell's values scatter about the glass's. Springs kept the hot anions from pairing. So fast a quench leaves more disorder than a real glass has, and the composition may really crystallise or unmix. VASP then calculated the cells in r²SCAN+rVV10 at one k-point, without spin. A cell counts as relaxed if no force is over 0.15 eV/Å. A learned potential proposes how the ions follow a strain or a field, and directions in which it slides are pinned. That can leave one cell's modulus a fifth too high. The moduli are Voigt's averages, an upper bound. Neighbours are counted within 1.32 times the cation's usual distance to its three nearest anions, and their means are over the cations. The mean bond length averages each kind of bond's median. The formation energy is from the elements' crystals and molecules, whose runs had their own cutoff and k-meshes, with no correction. The electrons' responses are plain r²SCAN's. The spectrum is of independent electrons on a finer mesh, with the empty bands raised by HSE06's shift. Tauc's line is fitted where α is 30,000 to 200,000 per cm, and no gap is given where it ends well below the cells' lowest transitions. The index is at 633 nm, from ε∞ in a finite field, with that spectrum's dispersion.", "check_against_measurements": {"summary": "Against measurements on dense films and bulk glasses of oxides and oxynitrides, this method's mean error, and its root-mean-square error in a change, were: density 1% low and 5% (45 cases); Young's modulus 18% low and 21% (29 cases); index 1% high and 3% (34 cases); dielectric constant κ 3% low and 37% (76 cases); Tauc gap 13% low and 23% (31 cases, and 1 with no value). Over amorphous materials of all sorts, they were 1% high and 2% for 50 bond lengths, and 1% high and 13% for 53 coordination numbers. No formation energy or thermal conductivity was compared.", "properties": {"density": {"bar": "met", "least_change_taken_as_resolved": "12%"}, "Young's modulus": {"bar": "missed, with an error in a change of 21% (23% among films), against a bar of 11% and 64% for predicting no change", "least_change_taken_as_resolved": "26%"}, "refractive index": {"bar": "missed, with an error in a change of 4.1% among films, against a bar of 3.5% and 19% for predicting no change", "least_change_taken_as_resolved": "7%"}, "dielectric constant κ": {"bar": "missed, with an error in a change of 37% (45% among films), against a bar of 15% and 90% for predicting no change", "least_change_taken_as_resolved": "57%"}, "Tauc gap": {"bar": "missed, with an error in a change of 23%, against a bar of 9% and 39% for predicting no change", "least_change_taken_as_resolved": "26%"}, "mean bond length": {"bar": "missed, with an error in a change of 2.7% among films, against a bar of 2% and 22% for predicting no change", "least_change_taken_as_resolved": "4%"}, "mean coordination number": {"bar": "missed, with an error in a change of 13% (15% among films), against a bar of 10% and 69% for predicting no change", "least_change_taken_as_resolved": "17%"}}}, "atoms_in_the_cell": {"Al": 22, "Ca": 10, "Ge": 8, "O": 59}, "density_g_per_cm3": 3.338, "youngs_modulus_gpa": 90.387, "mean_coordination": 4.8, "mean_bond_length_angstrom": 1.996, "formation_energy_ev_per_atom": -2.929, "bulk_modulus_gpa": 71.118, "shear_modulus_gpa": 35.083, "failures": [], "structure_from_the_learned_potential": {"cubic_cell_side_angstrom": 10.807, "positions_angstrom": {"Al": [[6.114, 8.427, 6.415], [9.464, 8.208, 10.289], [6.078, 3.322, 8.122], [6.503, 5.412, 6.454], [10.622, 0.909, 7.821], [4.864, 5.169, 10.418], [2.381, 1.586, 1.854], [3.293, 8.425, 2.232], [9.138, 3.48, 7.108], [2.068, 4.169, 0.632], [7.16, 6.605, 4.06], [6.285, 0.291, 8.609], [1.507, 9.407, 8.564], [10.353, 3.128, 9.918], [1.983, 2.968, 8.381], [2.989, 9.553, 6.017], [4.334, 0.395, 3.731], [10.62, 10.211, 1.499], [3.435, 4.784, 6.445], [8.565, 8.843, 3.99], [6.156, 9.786, 1.927], [8.791, 0.475, 10.288]], "Ca": [[9.042, 8.627, 7.329], [1.137, 3.062, 5.127], [4.315, 1.883, 6.228], [5.627, 2.186, 0.502], [9.921, 3.041, 2.295], [4.455, 4.262, 3.113], [10.71, 6.989, 2.158], [0.383, 5.997, 7.778], [8.292, 5.328, 9.809], [5.097, 8.228, 9.332]], "Ge": [[9.654, 5.697, 4.894], [9.353, 0.84, 5.107], [2.375, 7.007, 10.384], [4.089, 6.996, 4.791], [6.95, 7.274, 1.121], [6.822, 1.751, 3.306], [3.311, 0.649, 9.672], [0.94, 9.951, 3.857]], "O": [[1.779, 10.671, 9.759], [6.465, 9.615, 7.638], [9.504, 7.082, 8.95], [10.11, 6.904, 6.075], [3.387, 1.46, 0.414], [3.772, 6.942, 3.1], [2.172, 4.464, 7.57], [1.05, 1.992, 7.286], [3.038, 9.465, 7.718], [6.231, 6.27, 10.599], [6.461, 6.335, 2.486], [10.122, 9.537, 3.156], [8.759, 10.056, 5.339], [8.72, 9.649, 9.658], [7.479, 8.97, 2.629], [1.697, 8.608, 2.873], [7.206, 1.079, 9.898], [5.774, 3.829, 9.733], [3.72, 6.21, 9.548], [6.242, 6.926, 7.349], [1.342, 3.335, 10.0], [3.297, 3.666, 5.104], [2.956, 6.382, 5.922], [6.522, 0.671, 1.937], [1.399, 9.26, 5.374], [0.048, 10.0, 7.76], [3.361, 0.199, 5.147], [10.114, 4.175, 5.869], [3.439, 1.991, 8.508], [10.744, 8.761, 0.553], [10.523, 5.0, 3.496], [3.839, 4.369, 0.828], [8.502, 1.842, 3.906], [3.705, 1.798, 2.949], [8.945, 7.078, 3.679], [1.422, 7.711, 9.106], [7.179, 8.124, 5.074], [1.45, 5.86, 0.556], [8.635, 7.11, 0.665], [9.425, 3.823, 0.364], [9.97, 1.485, 9.349], [6.082, 8.722, 0.546], [9.948, 4.088, 8.524], [7.525, 4.161, 7.486], [4.839, 10.625, 9.569], [7.827, 5.349, 5.153], [4.493, 8.569, 5.544], [5.511, 5.932, 4.885], [5.084, 4.316, 6.997], [6.049, 1.69, 7.581], [9.261, 1.643, 6.723], [1.281, 0.228, 2.276], [6.396, 3.246, 2.588], [3.265, 8.195, 0.498], [1.46, 3.096, 1.895], [0.223, 0.907, 4.576], [9.557, 0.684, 1.049], [5.814, 1.018, 4.531], [4.487, 9.744, 2.675]]}}, "structure_relaxed_by_dft": {"cubic_cell_side_angstrom": 10.782, "positions_angstrom": {"Al": [[6.104, 8.416, 6.391], [9.442, 8.191, 10.268], [6.068, 3.309, 8.105], [6.495, 5.397, 6.445], [10.603, 0.903, 7.809], [4.856, 5.157, 10.389], [2.381, 1.583, 1.856], [3.291, 8.405, 2.213], [9.121, 3.463, 7.098], [2.062, 4.155, 0.635], [7.138, 6.573, 4.044], [6.281, 0.298, 8.583], [1.49, 9.381, 8.552], [10.326, 3.118, 9.907], [1.976, 2.964, 8.363], [2.979, 9.525, 6.022], [4.317, 0.383, 3.73], [10.604, 10.191, 1.499], [3.425, 4.797, 6.448], [8.55, 8.809, 3.97], [6.143, 9.767, 1.906], [8.763, 0.481, 10.276]], "Ca": [[9.007, 8.595, 7.312], [1.139, 3.081, 5.069], [4.296, 1.904, 6.198], [5.614, 2.181, 0.5], [9.886, 3.031, 2.29], [4.455, 4.29, 3.109], [10.693, 6.964, 2.152], [0.372, 5.983, 7.757], [8.267, 5.316, 9.787], [5.092, 8.205, 9.293]], "Ge": [[9.632, 5.673, 4.877], [9.334, 0.832, 5.103], [2.366, 6.985, 10.35], [4.071, 6.989, 4.771], [6.934, 7.265, 1.121], [6.805, 1.752, 3.303], [3.304, 0.645, 9.649], [0.947, 9.929, 3.861]], "O": [[1.76, 10.651, 9.739], [6.464, 9.6, 7.613], [9.474, 7.065, 8.93], [10.073, 6.892, 6.059], [3.381, 1.463, 0.416], [3.76, 6.917, 3.075], [2.165, 4.468, 7.571], [1.044, 1.994, 7.263], [3.036, 9.43, 7.724], [6.214, 6.263, 10.564], [6.437, 6.298, 2.473], [10.101, 9.507, 3.15], [8.732, 10.021, 5.32], [8.687, 9.631, 9.647], [7.458, 8.926, 2.603], [1.708, 8.587, 2.88], [7.193, 1.108, 9.868], [5.771, 3.819, 9.716], [3.709, 6.183, 9.511], [6.236, 6.919, 7.33], [1.336, 3.318, 9.986], [3.289, 3.691, 5.094], [2.944, 6.394, 5.924], [6.529, 0.671, 1.927], [1.39, 9.219, 5.382], [0.041, 9.971, 7.736], [3.34, 0.197, 5.145], [10.098, 4.16, 5.864], [3.435, 1.995, 8.485], [10.728, 8.741, 0.549], [10.528, 4.969, 3.495], [3.831, 4.363, 0.826], [8.484, 1.853, 3.915], [3.706, 1.796, 2.953], [8.923, 7.039, 3.658], [1.403, 7.685, 9.076], [7.166, 8.093, 5.052], [1.44, 5.841, 0.556], [8.623, 7.089, 0.664], [9.392, 3.817, 0.37], [9.948, 1.479, 9.335], [6.061, 8.71, 0.526], [9.927, 4.079, 8.513], [7.512, 4.151, 7.47], [4.842, 10.607, 9.555], [7.802, 5.311, 5.135], [4.488, 8.564, 5.524], [5.493, 5.92, 4.879], [5.071, 4.316, 6.994], [6.031, 1.684, 7.543], [9.235, 1.631, 6.721], [1.286, 0.229, 2.274], [6.388, 3.255, 2.588], [3.256, 8.181, 0.48], [1.454, 3.089, 1.902], [0.23, 0.901, 4.569], [9.532, 0.69, 1.06], [5.802, 1.002, 4.525], [4.48, 9.72, 2.665]]}}, "run_times": ["melt and quench on the learned potential PET-MAD-S 1.6 (with VASP's single points, to correct its pressure), 6 runs (96 to 104 atoms): 5,632 to 10,780 s each on 4 vCPUs (AMD EPYC).", "r²SCAN+rVV10 relaxation in VASP, 6 runs (96 to 104 atoms): 304 to 1,564 s each on 16 vCPUs (AMD EPYC, Intel Xeon).", "r²SCAN response to a field in VASP, 4 runs (96 to 104 atoms): 611 to 1,290 s each on 16 vCPUs (Intel Xeon).", "r²SCAN+rVV10 force constants in VASP, 4 runs (96 to 104 atoms): 527 to 1,431 s each on 16 vCPUs (AMD EPYC, Intel Xeon).", "r²SCAN+rVV10 elastic constants in VASP, 6 runs (96 to 104 atoms): 1,141 to 2,196 s each on 16 vCPUs (AMD EPYC, Intel Xeon).", "HSE06 levels in VASP, 4 runs (96 to 104 atoms): 120 to 244 s each on 16 vCPUs (AMD EPYC, Intel Xeon).", "r²SCAN optical spectrum in VASP, 4 runs (96 to 104 atoms): 581 to 606 s each on 16 vCPUs (AMD EPYC, Intel Xeon)."]}